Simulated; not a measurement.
{"formula": "FeTa2S4", "space_group": "P-3m1", "property": "magnetic ground state among collinear orders", "method": {"name": "r²SCAN+rVV10", "program": "dft", "known_error": "On metals of V to Ni other than oxides and halides in our tests, it told rightly whether a magnet has a net moment or is an antiferromagnet in 82 of 96, made strong magnets' net moments 14% too large on average, and gave moments to 13 of 22 that have no magnetic order. Its competing phases and elements may have used any of our builds. Put on one zero, their energies agreed within 0.13 meV per atom in nine of ten, but about one magnetic run in fifty ended in another state."}, "notes": ["The moments are spins alone, and a site's is that within a sphere whose radius is about 0.4 of its atom's shortest bond.", "A label such as S1 counts that element's sites, in the structure's order.", "The values with spin–orbit coupling rest on a further run, with no atom moved and the spins started along c. All the others leave it out.", "Plain r²SCAN's moments in the antiferromagnetic metals that we tested were about right where the measured ones are large, but 1 to 2 μB too high where those are about 2 μB or less. Plain r²SCAN also gives moments, small or large, to many metals that have no magnetic order.", "Without a U, r²SCAN+rVV10 can turn an insulating sulfide or selenide with moments into a metal, as r²SCAN did GaV₄S₈ in our tests, though most such metals had no gap in HSE06 either.", "r²SCAN puts the magnetic metals Cr, Fe and Co too low in energy beside many of their compounds, so this crystal's energy above the hull may be too high."], "caution": "Some of these results are doubtful; see the notes after them.", "structure": {"cell": {"a": 3.317, "c": 12.305}, "sites": [["Fe", "1a", 0, 0, 0], ["Ta", "2c", 0, 0, 0.2551], ["S", "2d", "1/3", "2/3", 0.1241], ["S", "2d", "1/3", "2/3", 0.38]], "relaxed_in": "r²SCAN+rVV10", "starting_structure": "a calculated one from the Alexandria database"}, "values": {"magnetic_order": "antiferromagnetic", "kind_of_order_is_decided_in_this_method": true, "net_moment_μB_per_formula_unit": 0.0, "site_moments_μB": {"Fe": [3.07, -3.07], "S1": [0.08, -0.08]}, "with_spin_orbit": {"sizes_of_spin_moments_μB": {"Fe": 3.07}}, "without_it_on_the_same_k_points": {"sizes_of_spin_moments_μB": {"Fe": 3.07}}, "list_of_orders": [{"order": "the ground state's order (spins opposed in none of the Fe–Fe pairs at 3.32 Å and all at 12.30 Å)", "energy_meV_per_magnetic_atom": -8.4}, {"order": "parallel spins", "energy_meV_per_magnetic_atom": 0}, {"order": "spins opposed in 2/3 of the Fe–Fe pairs at 3.32 Å and none at 12.30 Å", "energy_meV_per_magnetic_atom": 41}]}, "ground_state": {"method": "r²SCAN+rVV10", "program": "dft", "energy_above_hull_meV_per_atom": 87}, "notes_on_the_results": {"notes": ["By their coarse meshes of k-points, the list's energies can be several meV off.", "Spins are parallel out to 11.96 Å, and opposed in all of the Fe–Fe pairs at 12.30 Å and in all at 12.74 Å. The spins form alternating (001) layers, 12.3 Å apart.", "This is the lowest state found from 13 collinear starts. The list's distances and energies, per Fe, are from rougher runs with fewer k-points, on one structure close to the final one. With the two compared states relaxed and with the full k-points, this state lies 4.2 meV per Fe below parallel spins."]}}